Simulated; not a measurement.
{"formula": "HfNi3Pt4", "space_group": "I4/mmm", "property": "relaxed structure and formation energy", "method": {"name": "r²SCAN", "program": "our DFT code", "known_error": "On magnetic metals in our tests, it missed measured formation enthalpies by 0.08 eV per atom and volumes by 2% on average. Its competing phases and elements may have used any of our builds. Put on one zero, their energies agreed within 0.13 meV per atom in nine of ten, but about one magnetic run in fifty ended in another state."}, "notes": ["A learned potential took the relaxation's first steps, and DFT finished it. No distortion of lower symmetry was looked for, except any that an order of spins or orbitals brings, so the crystal may be unstable against one.", "The values with spin–orbit coupling rest on a further run, with no atom moved and the spins started along c. All the others leave it out. In our tests on six compounds, our DFT code and VASP differed by 0.01 eV per atom on average in the coupling's effect on the formation energy.", "The hull is built from a list of measured and predicted phases of these elements, in the same method. Most of those were relaxed by a learned potential and then loosely by DFT, which in a few left the potential's cell as it was.", "In our tests the cohesive energies of 22 transition metals missed by 0.4 eV per atom on average, and a compound carries its elements' errors in proportion.", "The states at the Fermi level are averaged over about 0.1 eV.", "A label such as Ni1 counts that element's sites, in the structure's order.", "The formation energy is relative to hcp Hf, ferromagnetic fcc Ni and fcc Pt.", "Our list of phases has no other structure of this formula, so none was compared.", "r²SCAN can give a metal moments that are too large, or that the real one lacks, and can choose the wrong order."], "caution": "Some of these results are doubtful; see the notes after them.", "structure": {"cell": {"a": 3.9, "c": 14.869}, "sites": [["Hf", "2a", 0, 0, 0], ["Ni", "2b", 0, 0, 0.5], ["Ni", "4e", 0, 0, 0.2531], ["Pt", "8g", 0, 0.5, 0.1305]], "relaxed_in": "r²SCAN", "before_relaxation": {"source": "a calculated one from the Alexandria database", "space_group": "I4/mmm", "cell": {"a": 3.921, "c": 15.025}, "sites": [["Hf", "2a", 0, 0, 0], ["Ni", "2b", 0, 0, 0.5], ["Ni", "4e", 0, 0, 0.2526], ["Pt", "8g", 0, 0.5, 0.1296]]}}, "values": {"formation_energy_eV_per_atom": -0.526, "energy_above_hull_meV_per_atom": 94, "cohesive_energy_eV_per_atom": 5.91, "band_gap_eV": 0.0, "states_at_fermi_level_per_eV_per_atom": 0.93, "unenhanced_sommerfeld_coefficient_mJ_per_K2_per_mol_of_atoms": 2.19, "density_g_per_cm3": 16.66, "volume_Å3_per_atom": 14.14, "magnetic_order": "ferromagnetic", "kind_of_order_is_decided_in_this_method": false, "net_moment_μB_per_formula_unit": 2.76, "formation_energy_with_spin_orbit_eV_per_atom": -0.515, "band_gap_with_spin_orbit_eV": 0.0, "states_at_fermi_level_with_spin_orbit_per_eV_per_atom": 0.96, "dimensions_of_bonding": 3, "is_polar": false, "nearest_neighbours_Å": {"Ni–Pt": 2.61, "Hf–Pt": 2.75}, "neighbours": {"Hf": "8 Pt at 2.75 Å and 4 Ni at 2.76 Å [cuboctahedron]", "Ni1": "8 Pt at 2.75 Å and 4 Hf at 2.76 Å [cuboctahedron]", "Ni2": "8 Pt (4 at 2.61 and 4 at 2.67 Å) and 4 Ni at 2.76 Å [cuboctahedron]", "Pt": "6 Ni (2 at 2.61, 2 at 2.67 and 2 at 2.75 Å), 2 Hf at 2.75 Å and 4 Pt at 2.76 Å [cuboctahedron]"}, "shortest_distances_of_other_pairs_Å": {"Hf–Hf": 3.9}, "lowest_mixture_of_other_formulas": [{"formula": "HfPt3", "space_group": "P6_3/mmc", "share_of_atoms": 0.5, "formation_energy_eV_per_atom": -1.15, "structure_is_from": "the Materials Project"}, {"formula": "Ni3Pt", "space_group": "Pm-3m", "share_of_atoms": 0.5, "formation_energy_eV_per_atom": -0.09, "structure_is_from": "the Materials Project"}], "energy_above_that_mixture_meV_per_atom": 94}, "notes_on_the_results": {"notes": ["The magnetic order is undecided, since the lowest states are too close to rank with confidence."]}, "run_times": {"relaxation_and_ground_state": ["The learned potential PET-OMat, first guess at the structure, which DFT may not use (8 atoms): 10 s on 4 vCPUs (AMD EPYC).", "Our DFT code, r²SCAN single point, 11 runs: from 13 s (8 atoms, 72 k-points, spin-polarised) to 55 s (16 atoms, 196 k-points, spin-polarised, light settings) on 4 vCPUs (Intel Xeon), summing to 6.1 min.", "Our DFT code, r²SCAN single point, 9 runs (spin-polarised): from 10 s (8 atoms, 1,152 k-points) to 2.4 min (32 atoms, 288 k-points) on 16 vCPUs, summing to 7.1 min.", "Our DFT code, r²SCAN relaxation, 5 runs (spin-polarised): from 13 s (8 atoms, 400 k-points, 5 steps) to 3.4 min (16 atoms, 576 k-points, 4 steps) on 16 vCPUs, summing to 7.0 min.", "Our DFT code, r²SCAN single point with band energies (8 atoms, 1,152 k-points, bands at 172 k-points, spin-polarised): 20 s on 16 vCPUs (AMD EPYC).", "Our DFT code, r²SCAN single point with density of states (8 atoms, 243 k-points, 1,944-point k-mesh for the density of states, spin-polarised): 10 s on 16 vCPUs (AMD EPYC).", "Our DFT code, r²SCAN+SOC single point with density of states (8 atoms, 243 k-points, 1,944-point k-mesh for the density of states): 23 s on 16 vCPUs (AMD EPYC).", "Together these used 4.4 vCPU-hours."]}}